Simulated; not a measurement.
{"formula": "K2CuGa3Se6", "space_group": "C2/c", "property": "relaxed structure and ground state", "method": {"name": "r²SCAN+D4", "program": "dft", "in_general": "The crystal is relaxed with density functional theory in a plane-wave PAW code, using r²SCAN+D4, with spin. That is r²SCAN, a meta-GGA functional, with the D4 correction for dispersion forces. DFT starts from a learned potential's guess (PET-MAD or PET-OMat) where that lies near the starting structure, and from the starting structure too where the guess goes far. A few collinear magnetic orders are tried wherever a moment survives, and the relaxation keeps the starting symmetry unless such an order lowers it. All this is at 0 K, for perfectly ordered crystals, without zero-point energy, spin–orbit coupling or a Hubbard U. D4 adds an attraction between pairs of atoms, whose strength goes by their elements, their numbers of neighbours and their estimated charges, and a term for triples. For many elements the pairs' strength can change abruptly with the number of neighbours, which put steps of up to 40 meV per atom in the energies of their measured crystals as we scaled the cells. Such steps turned up with Be, Na, Mg, K, Ca, Cr, Mn, Fe, Co, Ni, Rb, Sr, Tc, Ru, Pd, In, Sn, Cs, Ba, Eu, Re, Os, Tl and Pb, though seldom with some of them. Smaller ones, of up to about 7 meV per atom, also turned up with some of the other elements, most often Mo and W."}, "notes": ["The dispersion term of r²SCAN+D4 can change abruptly with an atom's number of neighbours. As we scaled measured crystals' cells, this put steps of up to 12 meV per atom in the energies of some with K. We didn't check this crystal or its elements' references for such a step. One could make its cell and energy wrong."], "structure": {"cell": {"a": 11, "b": 11.027, "c": 20.692, "beta": 97.7}, "sites": [["K", "8f", 0.0863, 0.1926, 0.081], ["K", "8f", 0.1709, 0.4329, 0.4188], ["Cu", "8f", 0.2504, 0.3129, 0.2501], ["Ga", "4e", 0, 0.0575, 0.25], ["Ga", "4e", 0, 0.568, 0.25], ["Ga", "8f", 0.0336, 0.1873, 0.8816], ["Ga", "8f", 0.2173, 0.437, 0.6194], ["Se", "8f", 0.0867, 0.3004, 0.5488], ["Se", "8f", 0.1009, 0.4339, 0.1816], ["Se", "8f", 0.1137, 0.0571, 0.6799], ["Se", "8f", 0.135, 0.1919, 0.3184], ["Se", "8f", 0.1494, 0.3175, 0.8199], ["Se", "8f", 0.1886, 0.074, 0.9514]], "relaxed_in": "r²SCAN+D4", "starting_structure": "a measured one from the Crystallography Open Database", "before_relaxation": {"space_group": "C2/c", "cell": {"a": 11.031, "b": 11.05, "c": 20.808, "beta": 97.71}, "sites": [["K", "8f", 0.0847, 0.1906, 0.0797], ["K", "8f", 0.1667, 0.4371, 0.4196], ["Cu", "8f", 0.2499, 0.3129, 0.2504], ["Ga", "4e", 0, 0.0569, 0.25], ["Ga", "4e", 0, 0.5678, 0.25], ["Ga", "8f", 0.0323, 0.1871, 0.8809], ["Ga", "8f", 0.2174, 0.4381, 0.6202], ["Se", "8f", 0.0854, 0.302, 0.5499], ["Se", "8f", 0.101, 0.4343, 0.1808], ["Se", "8f", 0.1129, 0.0582, 0.6795], ["Se", "8f", 0.1355, 0.1903, 0.3184], ["Se", "8f", 0.1479, 0.3168, 0.8204], ["Se", "8f", 0.1862, 0.0725, 0.9505]]}}, "values": {"volume_Å3_per_atom": 25.91, "density_g_per_cm3": 4.41, "formation_energy_eV_per_atom": -0.939, "band_gap_eV": 1.67, "least_direct_gap_eV": 1.67, "magnetic_order": "none"}, "measured": ["Measured at an unlisted temperature: a = 11.031 Å, b = 11.050 Å, c = 20.808 Å and β = 97.71° (Ma et al., Inorganic Chemistry, 2003; COD 4313156). The relaxed volume is 1.0% smaller. In the measured cell, the relaxed fractional coordinates put every atom within 0.07 Å of its measured place."], "notes_on_the_results": {"notes": ["Relaxed K₂CuGa₃Se₆: space group C2/c, 48 atoms in the primitive cell, 25.91 Å³ per atom, 4.41 g/cm³", "Neighbours: K1 and K2 have 7 Se at 3.30 to 3.70 Å [1 more Se at 4.20 to 4.21 Å]. Cu has 4 Se (2 at 2.41 and 2 at 2.42 Å) [CuSe₄ tetrahedron, angles 106 to 115°]. Ga1, Ga2, Ga3 and Ga4 have 4 Se at 2.40 to 2.43 Å [GaSe₄ tetrahedron, angles 104 to 116°]. Se1 has 2 Ga at 2.43 Å (107° apart) and 3 K (2 at 3.30 and 1 at 3.70 Å). Se2, Se3, Se4 and Se5 have 2 Ga at 2.40 to 2.42 Å, 1 Cu at 2.41 to 2.42 Å and 2 K at 3.33 to 3.42 Å. Se6 has 2 Ga at 2.43 Å (106° apart) and 3 K (1 at 3.30, 1 at 3.31 and 1 at 3.69 Å). The shortest Ga–Ga distance is 3.82 Å, Cu–Ga 3.84 Å, K–K 3.88 Å and K–Cu 3.94 Å.", "Formation energy: −0.939 eV per atom, from bcc K (space group Im-3m), fcc Cu (space group Fm-3m), α-Ga (space group Cmce) and trigonal Se (space group P3_121).", "Magnetism: no moments survive from a start with parallel spins.", "Band gap (r²SCAN+D4): 1.67 eV, direct, at Γ."]}, "run_times": {"this_calculation": ["The learned potential PET-MAD, first guess at the structure, which DFT may not use (48 atoms): 14 s on 4 vCPUs (AMD EPYC).", "r²SCAN+D4 single point, 2 runs (48 atoms): 17 s (9 k-points, spin-polarised) and 77 s (36 k-points) on 16 vCPUs.", "r²SCAN+D4 relaxation (48 atoms, 9 k-points, 6 steps): 43 s on 16 vCPUs (AMD EPYC).", "r²SCAN+D4 single point with band energies, 2 runs (48 atoms, 9 k-points): 35 s (bands at 32 k-points) and 39 s (bands at 12 k-points) on 16 vCPUs (AMD EPYC).", "Together these used 57 vCPU-minutes."]}}